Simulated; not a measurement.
{"about": "The threshold displacement energy is the least kinetic energy that one atom of a crystal has to be given for a defect to be left behind. It decides which ions and electrons damage the crystal in plasma etching, ion implantation and electron microscopy, and it depends strongly on the direction of the kick.", "case": "Al, bonded to 4 Sb, in AlSb (zinc blende structure), kicked in one direction (random direction 4, along [0.34 0.92 −1], 49° from pointing at a bonded neighbour)", "series": ["Displacing Al, bonded to 4 Sb, in AlSb (zinc blende structure), as the kick's direction (indexed in cubic axes) changes", "Displacing an atom A, bonded to 4 X, in crystals AX of the zinc blende structure, with the kick's direction fixed (random direction 4, along [0.34 0.92 −1], 49° from pointing at a bonded neighbour), as the crystal changes"], "method": "Born–Oppenheimer molecular dynamics in r²SCAN, in VASP (plane waves to 300 eV, the PAW files Al, Sb, one mean-value k-point, no spin, and Gaussian smearing of 0.1 eV), in a cell of 144 atoms at the lattice constants of r²SCAN. One atom of the relaxed crystal is given the kick, and our own velocity Verlet integrator moves the atoms on VASP's forces. Friction on the half of the atoms that lie farthest from the kick stands in for the rest of the crystal. A trajectory ends once every atom is back on a site of its own element, though not necessarily its first one, or once the damage has stopped changing. What is left is then relaxed, and counts as damage if an atom is still out of place and the cell lies over 0.5 eV above the perfect one. The kick is raised in strides of 20%, or more while no atom gets far, and the first stride that leaves damage is halved. Where an atom first went over 1.8 bonds and came back, at under two thirds of the threshold, the kicks 9.5% on either side are tried too.", "limits": "The nuclei are classical and start at rest, with no thermal or zero-point motion, which would blur the threshold. The electrons stay in their lowest state without spin, so excited states and doping play no part. The cell as a whole is neutral, though a vacancy and an interstitial in it can take opposite charges. Damage counts as lasting if it's still there at the end, however small the barrier to its healing, so much of it may not survive at room temperature. A stronger kick doesn't always leave more damage, and a narrow window of damage can be missed between the kicks that were tried, or below them.", "tests_of_the_method": "The cell's size, the friction and the rules for ending a trajectory were tested without DFT, on 180 thresholds in eight classical models of Si, diamond, SiC, GaN, CdTe, quartz and MgO, against longer runs in cells of about 4,000 atoms with no friction, and with the damage relaxed in both. Of the thresholds for any damage, 60% were the same and 86% within 20%, but 8% differed by over a factor of 1.5, and those for a vacancy and an interstitial did about as well. In the same models a search in steps of 9.5% found a lower window of damage in a tenth of the cases, a median 30% lower. The PAW files' errors at short range are from two free atoms' energy in r²SCAN, in VASP at 400 eV, less that with all electrons, in PySCF. Of 24 relaxed vacancy–interstitial pairs that were drawn at random (in Al2O3, AlN, GaAs, Ge, MgO, Si3N4, SiC, SiGe, SiO2), and run for 0.5 ps at about 250 K, 24 lasted. ", "lab_check": "In tetrahedral semiconductors this method passed its check against measurements. It sets r²SCAN's least threshold for a vacancy and an interstitial, over 10 to 16 directions, against one study's least threshold for each atom, as measured by irradiation with electrons: Si in Si, 10.4 against 12.9 eV (−19%, Loferski and Rappaport, Phys. Rev. 111, 432 (1958)); Ge in Ge, 9.52 against 14.5 eV (−34%, Loferski and Rappaport, Phys. Rev. 111, 432 (1958)); C in diamond, 31.1 against 35 eV (−11%, Phys. Rev. B 14, 3690 (1976)); C in SiC (3C), 18 against 21 eV (−14%, Limoge, C. R. Physique 9, 370 (2008)); As in GaAs, 10.4 against 10 eV (+4%, Barry et al., IEEE Trans. Nucl. Sci. 37, 1726 (1990)); P in InP, 10.4 against 8 eV (+30%, Massarani and Bourgoin, Phys. Rev. B 34, 2470 (1986)); Ga in GaN, 23.7 against 19 eV (+25%, IEEE Trans. Nucl. Sci. (2002)). The median error is 19%, against a pass mark of 25%. Of the 13 pairs whose measured values differ by a factor of 1.5 or more, 11 are in the right order, against a mark of 80%, and the error in their log ratios is 32% of those ratios' size, against a mark of 50%. Our rule for an empty site was changed after InP's first results had been seen. That is 7 of the 14 atoms that were planned, and the rest were left out for their cost and their little use in chips. Indium in InP wasn't among them, as its two measurements disagree (3 to 4 eV, and 6.7), but our 10.4 eV is at least 55% over both, and with 6.7 the pairs' order would just miss its mark. Our damage may be among any element and has to last only a picosecond or less, whereas a measurement is put down to one element, and sees only defects that last far longer.", "crystal_in_r²SCAN": {"name": "AlSb (zinc blende structure)", "axes_in_which_directions_are_indexed_Å": {"a": [6.181, 0.0, 0.0], "b": [0.0, 6.181, 0.0], "c": [0.0, 0.0, 6.181]}, "volume_per_atom_Å³": 29.52, "masses_Da": {"Al": 26.98, "Sb": 121.76}, "shortest_distance_between_the_supercell's_images_Å": 18.0, "the_struck_atom's_bonds_Å": {"Sb": [2.68, 2.68, 2.68, 2.68]}, "the_struck_atom's_Bader_charge": 1.7, "mean_Bader_charges": {"Al": 1.7, "Sb": -1.7}}, "direction": {"name": "random direction 4, along [0.34 0.92 −1], 49° from pointing at a bonded neighbour", "unit_vector": [0.245, 0.656, -0.714], "atoms_near_its_line": [{"element": "Sb", "ahead_Å": 0.29, "aside_Å": 2.66}, {"element": "Sb", "ahead_Å": 0.47, "aside_Å": 2.64}, {"element": "Sb", "ahead_Å": 1.74, "aside_Å": 2.03}, {"element": "Al", "ahead_Å": 4.23, "aside_Å": 1.08}, {"element": "Sb", "ahead_Å": 4.52, "aside_Å": 2.41}, {"element": "Sb", "ahead_Å": 4.7, "aside_Å": 2.04}]}, "threshold_displacement_energy_in_r²SCAN": {"for_any_lasting_damage": {"eV": 7.24, "between_eV": [6.91, 7.57]}, "for_a_vacancy_and_an_interstitial": {"eV": 7.24, "between_eV": [6.91, 7.57]}, "about": "Each is the middle of the two kicks that it lies between. The second needs an empty site: one that is left over when as many sites as possible are each given an atom of their own, within 0.8 of their shortest bond, or 0.65 for an atom of another element that has a nearer site. The second is usually sought up to three times the first, or 153 eV. The first also counts switched bonds and swapped atoms, if they cost over 0.5 eV. Either counts damage among any of the crystal's elements, and not only the struck one."}, "kicks_tried_in_r²SCAN": [{"kick_eV": 6.91, "outcome": "no damage: the crystal healed", "farthest_move_of_the_struck_atom_Å": 3.76, "most_kinetic_energy_of_another_atom_eV": 0.4, "fs": 384, "steps": 100, "drift_in_energy_as_percent_of_the_kick": 0.4}, {"kick_eV": 7.57, "outcome": "damage (empty sites: 1 Al; atoms between sites or sharing one: 1 Al)", "farthest_move_of_the_struck_atom_Å": 5.47, "most_kinetic_energy_of_another_atom_eV": 0.3, "stored_energy_eV": 4.64, "fs": 794, "steps": 182, "drift_in_energy_as_percent_of_the_kick": 0.0}, {"kick_eV": 8.29, "outcome": "damage (empty sites: 1 Al; atoms between sites or sharing one: 1 Al)", "farthest_move_of_the_struck_atom_Å": 5.71, "most_kinetic_energy_of_another_atom_eV": 0.4, "stored_energy_eV": 4.65, "fs": 774, "steps": 181, "drift_in_energy_as_percent_of_the_kick": -0.1}], "course_of_the_weakest_damaging_kick_in_r²SCAN": {"kick_eV": 7.57, "columns": ["fs", "the struck atom's distance from its site, Å", "its kinetic energy, eV", "the cell's potential energy, eV"], "rows": [[4.38, 0.32, 7.22, 0.36], [5.94, 0.43, 6.96, 0.61], [7.54, 0.54, 6.65, 0.92], [10.84, 0.76, 5.94, 1.61], [16.18, 1.09, 5.01, 2.45], [23.86, 1.52, 4.62, 2.62], [35.84, 2.15, 4.03, 3.06], [54.35, 2.99, 2.4, 4.62], [83.2, 3.82, 0.56, 6.02], [122.16, 4.3, 0.12, 6.15], [180.6, 4.84, 0.22, 6.54], [273.12, 5.24, 0.09, 5.58], [404.6, 5.36, 0.01, 6.08], [609.13, 5.18, 0.12, 5.69]], "highest_potential_energy": {"eV": 6.61, "as_percent_of_the_kick": 87, "fs": 170.9, "the_struck_atom's_distance_from_its_site_Å": 4.73}, "most_kinetic_energy_of_another_atom": {"element": "Sb", "eV": 0.34, "fs": 31.8}, "closest_approaches_Å": {"Al–Al": 2.58, "Al–Sb": 2.22, "Sb–Sb": 3.44}, "error_of_the_PAW_files_for_two_free_atoms_that_close_as_percent_of_the_kick": "No two atoms came within the range that was tested."}, "what_it_leaves_in_r²SCAN": {"kick_eV": 7.57, "the_struck_atom_ends": "between sites, 5.2 Å from its start", "empty_sites": [{"element": "Al", "from_the_struck_atom's_site_Å": 0.0}], "atoms_out_of_place": 1, "those_atoms": [{"atom": "the struck Al (number 0)", "moved_Å": 5.22, "nearest_site": "Sb", "from_that_site_Å": 2.63, "from_the_nearest_empty_site_or_its_periodic_image_Å": 5.22, "neighbours_Å": [["Sb", 2.69], ["Sb", 2.7], ["Sb", 2.7], ["Sb", 2.76]]}], "atoms_that_took_a_like_atom's_site": 0, "stored_energy_eV": 4.64, "stored_as_percent_of_the_kick": 61}, "energies_by_method": {"about": "Single points in VASP, without spin, on the r²SCAN structures from the kick of 7.57 eV, each less the perfect cell's energy in the same method. They show how far the methods agree on the energies behind the threshold, and aren't thresholds themselves.", "potential_energy_of_its_highest_frame": {"r²SCAN": {"eV": 6.61}, "PBEsol": {"eV": 5.53, "percent_over_r²SCAN": -16.3}, "RPBE": {"eV": 5.68, "percent_over_r²SCAN": -14.1}, "HSE06": {"eV": 6.98, "percent_over_r²SCAN": 5.6}, "with_other_settings": {"r²SCAN on four k-points": {"eV": 6.62, "percent_over_r²SCAN": 0.2}, "r²SCAN at 500 eV, with the PAW files Al_GW, Sb_d_GW": {"eV": 6.63, "percent_over_r²SCAN": 0.3}}, "the_methods_agree_on_its_sign": true}, "energy_stored_in_the_relaxed_damage": {"r²SCAN": {"eV": 4.64}, "PBEsol": {"eV": 3.82, "percent_over_r²SCAN": -17.7}, "RPBE": {"eV": 3.89, "percent_over_r²SCAN": -16.2}, "HSE06": {"eV": 4.93, "percent_over_r²SCAN": 6.2}, "with_other_settings": {"r²SCAN on four k-points": {"eV": 4.66, "percent_over_r²SCAN": 0.4}, "r²SCAN at 500 eV, with the PAW files Al_GW, Sb_d_GW": {"eV": 4.65, "percent_over_r²SCAN": 0.1}}, "the_methods_agree_on_its_sign": true}, "spin": "In r²SCAN, a start from parallel moments on the atoms around the damage finds no lower state with spin."}, "projectiles_from_r²SCAN's_threshold_for_any_damage": {"about": "The least energy with which each could hand a free atom of this element 7.24 eV, in one head-on collision. These aren't a real ion's thresholds: it loses energy on its way in and pushes on several atoms at once, but in a compound can hand on more by way of another element's atom.", "ions_eV": {"H": 52.1, "He": 16.1, "B": 8.86, "F": 7.47, "Ar": 7.52, "As": 9.3, "Xe": 12.8}, "electron_keV": 82.4}, "repeats": [{"method": "r²SCAN as above, in steps of 9.5% down to half the threshold, to see whether the search had passed over a window of damage", "kicks_that_left_no_damage_eV": [3.65, 4.0, 4.38, 4.8, 5.26, 5.76, 6.31, 6.91], "kicks_that_left_damage_eV": []}], "structures": {"about": "Lengths are in Å, positions are Cartesian, and atoms are counted from 0.", "primitive_cell": {"symbols": ["Al", "Sb"], "cell": [[0.0, 3.0907, 3.0907], [3.0907, 0.0, 3.0907], [3.0907, 3.0907, 0.0]], "positions": [[0.0, 0.0, 0.0], [1.5453, 1.5453, 1.5453]]}, "struck_atom_of_the_primitive_cell": 0, "supercell_in_primitive_vectors": [[-5, 2, 2], [-2, 5, -1], [2, 1, -5]], "struck_atom_of_the_supercell": {"number": 0, "starts_at": [15.453, -12.363, -3.091]}, "supercell_after_the_kick_of_7.57_eV": {"symbols": ["Al", "Sb", "Al", "Sb", "Al", "Sb", "Al", "Sb", "Al", "Sb", "Al", "Sb", "Al", "Sb", "Al", "Sb", "Al", "Sb", "Al", "Sb", "Al", "Sb", "Al", "Sb", "Al", "Sb", "Al", "Sb", "Al", "Sb", "Al", "Sb", "Al", "Sb", "Al", "Sb", "Al", "Sb", "Al", "Sb", "Al", "Sb", "Al", "Sb", "Al", "Sb", "Al", "Sb", "Al", "Sb", "Al", "Sb", "Al", "Sb", "Al", "Sb", "Al", "Sb", "Al", "Sb", "Al", "Sb", "Al", "Sb", "Al", "Sb", "Al", "Sb", "Al", "Sb", "Al", "Sb", "Al", "Sb", "Al", "Sb", "Al", "Sb", "Al", "Sb", "Al", "Sb", "Al", "Sb", "Al", "Sb", "Al", "Sb", "Al", "Sb", "Al", "Sb", "Al", "Sb", "Al", "Sb", "Al", "Sb", "Al", "Sb", "Al", "Sb", "Al", "Sb", "Al", "Sb", "Al", "Sb", "Al", "Sb", "Al", "Sb", "Al", "Sb", "Al", "Sb", "Al", "Sb", "Al", "Sb", "Al", "Sb", "Al", "Sb", "Al", "Sb", "Al", "Sb", "Al", "Sb", "Al", "Sb", "Al", "Sb", "Al", "Sb", "Al", "Sb", "Al", "Sb", "Al", "Sb", "Al", "Sb"], "cell": [[12.3627, -9.272, -9.272], [12.3627, -9.272, 9.272], [-12.3627, -9.272, 9.272]], "positions": [[18.46, -9.35, -6.11], [16.8, -11.02, -1.74], [15.38, -15.37, -0.07], [16.99, -13.9, 1.49], [15.46, -18.54, 3.09], [17.01, -16.99, 4.63], [18.52, -15.43, 3.06], [20.08, -13.91, 4.62], [15.46, -21.64, 6.19], [17.01, -20.09, 7.73], [9.27, -9.27, -6.18], [10.82, -7.74, -4.62], [9.31, -12.37, -3.09], [10.85, -10.83, -1.55], [12.41, -9.36, -3.19], [13.89, -7.81, -1.53], [9.35, -15.39, -0.06], [10.83, -13.91, 1.57], [12.43, -12.45, -0.08], [13.92, -10.83, 1.5], [9.34, -18.58, 3.13], [10.83, -16.99, 4.66], [12.38, -15.47, 3.08], [13.91, -13.9, 4.63], [15.45, -12.37, 3.05], [16.99, -10.82, 4.62], [9.33, -21.76, 6.3], [10.81, -20.07, 7.74], [12.37, -18.55, 6.19], [13.91, -17.0, 7.74], [15.44, -15.47, 6.17], [17.0, -13.92, 7.72], [9.24, -24.71, 9.27], [10.8, -23.18, 10.82], [6.19, -9.27, -3.1], [7.74, -7.73, -1.55], [3.07, -15.44, -0.01], [4.61, -13.89, 1.53], [6.2, -12.35, 0.01], [7.74, -10.8, 1.54], [9.3, -9.28, -0.02], [10.83, -7.74, 1.55], [2.87, -18.62, 3.16], [4.58, -16.99, 4.68], [6.14, -15.37, 3.13], [7.73, -13.88, 4.66], [9.28, -12.35, 3.09], [10.83, -10.81, 4.64], [12.39, -9.3, 3.06], [13.9, -7.73, 4.63], [6.11, -18.6, 6.38], [7.74, -16.98, 7.74], [9.28, -15.44, 6.2], [10.83, -13.9, 7.74], [12.36, -12.37, 6.17], [13.88, -10.79, 7.73], [6.1, -21.52, 9.21], [7.71, -20.1, 10.82], [9.26, -18.53, 9.3], [10.83, -17.0, 10.83], [-0.01, -12.37, 0.02], [1.53, -10.81, 1.55], [3.1, -9.27, 0.01], [4.62, -7.72, 1.57], [6.18, -6.21, 0.0], [7.73, -4.65, 1.52], [-0.03, -15.47, 3.09], [1.53, -13.91, 4.62], [3.09, -12.34, 3.11], [4.63, -10.79, 4.65], [6.19, -9.26, 3.09], [7.71, -7.72, 4.65], [2.96, -15.4, 6.3], [4.65, -13.91, 7.74], [6.16, -12.34, 6.19], [7.72, -10.81, 7.74], [9.26, -9.27, 6.17], [10.79, -7.71, 7.72], [3.19, -18.63, 9.2], [4.62, -17.02, 10.81], [6.18, -15.47, 9.31], [7.73, -13.91, 10.83], [9.26, -12.36, 9.28], [10.81, -10.83, 10.84], [6.18, -18.54, 12.36], [7.74, -17.0, 13.9], [0.01, -6.18, 0.02], [1.52, -4.65, 1.61], [2.96, -3.21, -0.07], [4.58, -1.59, 1.53], [-3.1, -12.35, 3.09], [-1.54, -10.82, 4.64], [0.02, -9.25, 3.12], [1.55, -7.69, 4.64], [3.18, -6.12, 3.17], [4.43, -4.45, 4.83], [-3.1, -15.46, 6.17], [-1.54, -13.92, 7.72], [0.0, -12.36, 6.2], [1.56, -10.82, 7.73], [3.09, -9.23, 6.19], [4.63, -7.67, 7.72], [6.1, -6.11, 6.08], [7.64, -4.65, 7.75], [0.01, -15.48, 9.26], [1.54, -13.92, 10.82], [3.09, -12.36, 9.29], [4.65, -10.81, 10.81], [6.16, -9.24, 9.25], [7.71, -7.73, 10.82], [3.1, -15.46, 12.36], [4.64, -13.9, 13.9], [6.19, -12.35, 12.36], [7.73, -10.83, 13.92], [3.09, -18.55, 15.44], [4.61, -16.98, 16.98], [-0.05, 0.0, 0.01], [1.52, 1.56, 1.52], [-3.06, -6.16, 3.11], [-1.51, -4.63, 4.64], [0.06, -2.99, 3.17], [1.72, -1.75, 4.84], [-6.2, -12.37, 6.16], [-4.62, -10.84, 7.71], [-3.09, -9.27, 6.18], [-1.52, -7.74, 7.72], [0.07, -6.1, 6.25], [1.69, -4.48, 7.57], [-3.08, -12.38, 9.27], [-1.53, -10.83, 10.8], [0.03, -9.26, 9.28], [1.58, -7.72, 10.81], [-3.11, -15.49, 12.35], [-1.56, -13.92, 13.88], [0.01, -12.36, 12.37], [1.56, -10.82, 13.91], [-0.01, -15.46, 15.45], [1.53, -13.9, 16.99], [-6.18, -6.18, 6.16], [-4.65, -4.64, 7.73], [-6.22, -9.31, 9.2], [-4.67, -7.75, 10.85], [-6.26, -12.57, 12.42], [-4.64, -10.87, 13.95]]}}, "run_times": ["r²SCAN relaxation of the crystal's own cell in VASP (2 atoms): 74 s on 16 vCPUs (Intel Xeon).", "r²SCAN relaxation in VASP (144 atoms): 1,142 s on 32 vCPUs (AMD EPYC).", "a leg of a r²SCAN trajectory in VASP, 13 runs (144 atoms): 552 to 3,646 s each on 32 vCPUs (AMD EPYC, Intel Xeon).", "r²SCAN relaxation after a trajectory, in VASP, 2 runs (144 atoms): 371 to 440 s each on 32 vCPUs (AMD EPYC, Intel Xeon).", "single points in VASP (r²SCAN, PBEsol, RPBE), 3 runs (144 atoms): 152 to 226 s each on 32 vCPUs (AMD EPYC).", "single point in VASP (r²SCAN), 7 runs (144 atoms): 215 to 2,239 s each on 32 vCPUs (AMD EPYC, Intel Xeon).", "single points in VASP (r²SCAN, HSE06), 3 runs (144 atoms): 1,367 to 4,024 s each on 32 vCPUs (AMD EPYC, Intel Xeon).", "r²SCAN single point in VASP, with Bader's charges by critic2 (144 atoms): 187 s on 32 vCPUs (AMD EPYC)."]}